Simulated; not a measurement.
{"formula": "BaEu2PdO5", "space_group": "P4/mbm", "property": "Bader charges", "method": {"name": "r²SCAN, with Bader's analysis of the density", "program": "our DFT code", "known_error": "In our tests on over 100 crystals, our DFT code's and VASP's mean charges of an element differed by 0.01 e in the median, and by about 0.3 e at most, in perchlorates, where our DFT code's match a calculation with all the electrons."}, "notes": ["Sites are numbered by element in the order of the structure's list, and are given only where an element's atoms differ by 0.05 e or more.", "A Bader charge is not an oxidation state: in a salt it's usually smaller, and in an alloy it also counts how the atoms share the space.", "Our own script averages the atoms' charges, and gives any maximum of the density on a bond between two like atoms of a non-metal or metalloid to those atoms.", "The remaining notes are on the crystal's structure and ground state.", "r²SCAN puts Eu's filled 4f levels too high, which narrows the gap of a compound of divalent Eu or closes it, and its volume can be 5% too small. It also binds trivalent Eu too weakly, by about 0.6 eV for each Eu atom beyond its usual error, in our test against measurement.", "Beside the open 4f shell of trivalent Ce, Eu or Yb, the gap in r²SCAN usually opens at the 4f levels, and was 4 to 8 times too narrow in our tests on five oxides.", "r²SCAN can choose the wrong magnetic order, or give one to a crystal that really has none."], "caution": "The crystal's structure or ground state is in some doubt; see the notes after the results.", "values": {"mean_charges_e": {"Ba": 1.55, "Eu": 1.99, "Pd": 0.78, "O": -1.26}, "charges_of_unlike_sites_e": {"O1": -1.34, "O2": -1.24}, "mean_basin_volumes_Å3": {"Ba": 22.6, "Eu": 14.5, "Pd": 16.1, "O": 12.6}}, "structure": {"cell": {"a": 6.651, "c": 5.909}, "sites": [["Ba", "2a", 0, 0, 0], ["Eu", "4h", 0.1752, 0.6752, 0.5], ["Pd", "2d", 0, 0.5, 0], ["O", "2b", 0, 0, 0.5], ["O", "8k", 0.358, 0.858, 0.25]], "relaxed_in": "r²SCAN", "starting_structure": "a measured one from the Crystallography Open Database"}, "ground_state": {"method": "r²SCAN", "program": "our DFT code", "energy_above_hull_meV_per_atom": 0, "magnetic_order": "ferromagnetic", "kind_of_order_is_decided_in_this_method": false}, "notes_on_the_results": {"notes": ["The remaining notes are on the crystal's structure and ground state.", "Its Eu has a moment of about 6 μB, which marks it as trivalent, or nearly so. The real trivalent ion has no moment in its ground state, since its orbital moment, which is left out here, cancels its spin. r²SCAN also puts its one empty majority-spin 4f level at or just above the Fermi level, which closes any real gap or makes it far too narrow.", "The magnetic order is undecided, since an order that lay near or below parallel spins in rougher runs has no final run on this structure.", "A distortion to a lower symmetry shifts atoms by up to 0.03 Å, which is averaged out in the structure that is given."]}, "run_times": {"this_property": ["Our DFT code, r²SCAN single point with Bader charges (36 atoms, 180 k-points, spin-polarised): 3.4 min on 16 vCPUs (AMD EPYC)."]}}